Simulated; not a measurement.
{"formula": "Cu2HgGeTe2Se2", "space_group": "C2", "property": "surface energy and work function", "of": {"face": "(1 1 0)", "terminations": ["Hg, with Te at 0.70 Å beneath it as cut", "Se, with Cu at 0.67 Å beneath it as cut"]}, "method": {"name": "r²SCAN+rVV10 on a slab", "program": "dft", "known_error": "In our r²SCAN tests, work functions were 0.2 eV too low on average and up to 0.7 (37 faces of 16 crystals), and five elements' mean surface energies within 21% of measurement; compounds' are untested."}, "notes": ["The surface stress is rough: in our test on one face of a metal, it went from 0.8 to 1.9 N/m with the mesh and the thickness.", "The cut breaks 5.2 Hg–Se (2.71 Å), 2.6 Cu–Se (2.39 Å) and 2.6 Cu–Te (2.56 Å) bonds per nm², for the two new faces together.", "The slab's two sides differ, so its energy and stress are their means, and any pair of numbers is in the order of the terminations.", "The slab is bare and stoichiometric. A learned potential (PET-OMat) chose its cut and starting positions, from which r²SCAN+rVV10 relaxed it, with its middle held. A reconstruction may have been missed, and no other thickness was tried.", "The values leave out spin–orbit coupling.", "The remaining notes are on the crystal's structure and ground state.", "r²SCAN+rVV10 puts Cu's and Ag's filled d levels too high, so such a compound's gap is typically 0.6 to 1.1 eV too narrow, and can close."], "caution": "Some of these results are doubtful; see the notes after them.", "values": {"mean_surface_energy_J_per_m2": 0.57, "work_function_eV": [4.89, 5.72], "mean_tensile_surface_stress_averaged_over_directions_N_per_m": 0.7, "outer_atoms_move_out_from_slab_middle_A": [{"Hg": -0.54}, {"Se": -0.2}]}, "structure": {"cell": {"a": 12.838, "b": 5.965, "c": 5.95, "beta": 116.75}, "sites": [["Cu", "4c", 0.2498, 0, 0.2773], ["Hg", "2a", 0, 0.5035, 0], ["Ge", "2b", 0, 0.0315, 0.5], ["Te", "4c", 0.1416, 0.7773, 0.8699], ["Se", "4c", 0.134, 0.2424, 0.3976]], "relaxed_in": "r²SCAN+rVV10", "starting_structure": "a calculated one from the Open Quantum Materials Database", "slab": {"atoms": 24, "thickness_A": 15.9, "surface_cell": {"a": 5.95, "b": 7.08, "gamma": 114.1}}}, "ground_state": {"method": "r²SCAN+rVV10", "program": "dft", "energy_above_hull_meV_per_atom": 20, "magnetic_order": "none"}, "notes_on_the_results": {"notes": ["Relaxing moves Hg atoms by up to 1.7 Å, so the values are of a face that has rearranged, and may no longer end as it was cut.", "Another cut of this face gives 0.51 J/m², as the mean of its two sides."]}, "run_times": {"this_property": ["The learned potential PET-OMat, first guess at the structure, which DFT may not use (8 atoms): 9 s on 4 vCPUs (AMD EPYC).", "The learned potential PET-OMat, screening and relaxations of candidate slabs, 3 runs (at most 112 atoms): from 59 s (1 face) to 5.2 min (15 faces) on 16 vCPUs (AMD EPYC), summing to 7.4 min.", "r²SCAN+rVV10 relaxation in a fixed cell, 4 runs (cell with vacuum): from 2.2 min (24 atoms, 49 k-points, 7 steps) to 6.0 min (48 atoms, 24 k-points, 8 steps) on 16 vCPUs, summing to 15 min.", "r²SCAN+rVV10 single point, 2 runs: 5 s (8 atoms, 1,200 k-points) and 6 s (24 atoms, 100 k-points, cell with vacuum) on one H100 GPU.", "r²SCAN+rVV10 single point, 6 runs: from 79 s (8 atoms, 1,040 k-points) to 4.5 min (48 atoms, 40 k-points, cell with vacuum) on 16 vCPUs (AMD EPYC), summing to 17 min.", "r²SCAN+rVV10 single point with band energies (24 atoms, 100 k-points, bands at 28 k-points, cell with vacuum): 7 s on one H100 GPU.", "r²SCAN+rVV10 single point with band energies, 2 runs (48 atoms, cell with vacuum): 4.3 min (50 k-points, bands at 18 k-points) and 5.6 min (40 k-points, bands at 17 k-points) on 16 vCPUs (AMD EPYC).", "Together these used 13 vCPU-hours and 19 s of an H100.", "These runs were for 4 cuts of its faces together."]}}